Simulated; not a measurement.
{"formula": "PrNdPm2N4", "space_group": "P2/m", "property": "refractive index and optical absorption", "method": {"name": "r²SCAN by independent particles, moved to HSE06's gap, without excitons, local fields, phonons or spin–orbit coupling", "program": "our DFT code"}, "notes": ["Optical spectrum by independent particles, in our DFT code with r²SCAN, without excitons, local fields, phonons or spin–orbit coupling. Every transition is moved up by 0.46 eV, which makes the least direct gap 0.58 eV, as in HSE06. That is also its band gap.", "The remaining notes are on the crystal's structure and ground state.", "Pr, Nd and Pm are calculated as trivalent, with their 4f electrons held in the core, so those moments and levels are left out. Their PAW files are pslibrary's, regenerated with an added f projector that was set by agreement with VASP."], "caution": "Some of these results are doubtful; see the notes after them.", "values": {"refractive_index_at_589_nm": null, "onset_of_direct_absorption_at_1_per_μm_eV": null}, "structure": {"cell": {"a": 6.3, "b": 3.637, "c": 6.302, "beta": 109.46}, "sites": [["Pr", "1a", 0, 0, 0], ["Nd", "1e", 0.5, 0.5, 0], ["Pm", "1f", 0, 0.5, 0.5], ["Pm", "1g", 0.5, 0, 0.5], ["N", "2m", 0.2501, 0, 0.7469], ["N", "2n", 0.2525, 0.5, 0.2541]], "relaxed_in": "r²SCAN", "starting_structure": "a calculated one from the Alexandria database"}, "ground_state": {"method": "r²SCAN", "program": "our DFT code", "energy_above_hull_meV_per_atom": 3, "magnetic_order_without_4f_moments": "none"}, "notes_on_the_results": {"notes": ["The unshifted direct gap is under 0.15 eV. The dipoles grow as one over that gap, and a shift doesn't shrink them, so the absorption near the edge can be far too high. So none of the figures in these notes is given as a value.", "The transition across r²SCAN's least direct gap, at Γ, is weak: its Kane energy 2|p|²/m is 0.05 eV, as a mean over polarisations. That is summed over the 3 transitions within about 0.03 eV of the lowest. The first one at that point whose mean Kane energy is 1 eV or more lies 0.11 eV higher.", "Averaged over polarisations, absorption reaches 1 per μm (10⁴ cm⁻¹) at 0.67 eV, which is 0.09 eV above the band gap of 0.58 eV, and 10 per μm at 0.77 eV. At 589 nm (2.10 eV) it is 23 per μm.", "Up to 8 eV, the mean ε₂, smoothed by 0.1 eV, has a peak of 11 at 0.9 eV.", "With the ions held, the mean permittivity is 14.07 in the static limit, for a long-wave index of 3.75 and a birefringence of 0.007. At 589 nm the mean refractive index is 2.69, with a birefringence of 0.004. That photon's energy lies above the direct gap, so the index there is the real part of a complex one, and can change fast with the wavelength. The mean index doesn't rise from 656 nm to 486, where it is 2.77 and 2.58, so it has no Abbe number.", "Sunlight (AM1.5G) offers 63.4 mA/cm² above the band gap of 0.58 eV, of which a film 500 nm thick on a mirror, with no reflection at its front, absorbs 61.2. With only the radiative loss of a perfect absorber with that gap, the film's efficiency would be 17.5%.", "The shift exceeds the gap that it corrects, so the strength of the absorption near the edge is uncertain. The 4f electrons of Pr, Nd and Pm are held in the core, so every transition from or to them is missing.", "The remaining notes are on the crystal's structure and ground state.", "In r²SCAN, a gap as narrow as this crystal's is often half the real one, or less."], "on_the_method": {"known_error": "Our tests don't cover a spectrum that fails its checks."}}, "run_times": {"this_property": ["Our DFT code, HSE06 single point with band energies, 2 runs (8 atoms, 120 k-points): 2.1 min (bands at 3 k-points) and 2.9 min (bands at 5 k-points) on 16 vCPUs (Intel Xeon).", "Our DFT code, r²SCAN single point with independent-particle optics, 2 runs (8 atoms, 240 k-points): 21 s (1 k-point for the optics, 31 empty bands) and 22 min (49 empty bands, k·p interpolation between the k-points) on 4 vCPUs (Intel Xeon).", "Together these used 2.8 vCPU-hours."]}}